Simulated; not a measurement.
{"formula": "PrPdPb", "space_group": "P-62m", "property": "orbital make-up of the electronic states", "method": {"name": "r²SCAN, with Löwdin's projections of the states", "program": "our DFT code", "known_error": "In our tests on 61 crystals, our DFT code and VASP agreed within 0.05 eV on a centre and 1 point on a share nine times in ten, but another choice of orbitals often changes a share by 10 to 60% of itself, and typically moves a centre by 0.1 eV, or by 0.3 for an early metal's d and 0.7 for a metal's p."}, "notes": ["Our DFT code projects the states on free atoms' orbitals, made orthogonal by Löwdin's method, and our own script averages over energy, so counts and shares are approximate.", "A shell's centre is the mean energy of the middle 80% of its filled states, over all its element's atoms, and its marks are the means around their 10% and 90% points. Its count includes its share of the bonds, so a formally empty shell has one too.", "Energies are from the Fermi level, and states are counted down to −12 eV, or −17 for Pr 5d, Pb 6s and Pb 6p. A shell may have gaps between its marks, so its centre is a mean and needn't be a level. Weight in a distant band can pull a mark far out, and the centre too.", "Densities of states are of both spins, and are converged to about 5%, except beside narrow peaks and in dips. Those at the Fermi level are averaged over about 0.1 eV, so beside a steep edge they take in its tail.", "The rest of the states lies in shells that aren't named, such as most elements' outer s, or in no orbital, as between the atoms. Most metals' empty p shells aren't projected on, so their neighbours' counts and shares take in part of that weight.", "The d shell of Pr is wide enough to take in part of the neighbours' states, so its weight in the filled states and at the Fermi level can be too high.", "These states are calculated without spin–orbit coupling, which would split Pb 6p.", "The remaining notes are on the crystal's structure and ground state.", "Pr is calculated as trivalent, with its 4f electrons held in the core, so their moment and levels are left out. Its PAW file is pslibrary's, regenerated with an added f projector that was set by agreement with VASP.", "The ground state's values with spin–orbit coupling are our DFT code's without it, plus the changes that VASP finds in r²SCAN, since our DFT code can't add it with our PAW files that hold 4f electrons in the core."], "caution": "The crystal's structure or ground state is in some doubt; see the notes after the results.", "structure": {"cell": {"a": 7.821, "c": 4.152}, "sites": [["Pr", "3f", 0.4083, 0, 0], ["Pd", "1a", 0, 0, 0], ["Pd", "2d", "1/3", "2/3", 0.5], ["Pb", "3g", 0.7435, 0, 0.5]], "relaxed_in": "r²SCAN", "starting_structure": "a calculated one from the Materials Project"}, "values": {"filled_shells": {"Pr 5d": {"electrons_per_atom": 2.1, "centre_eV": -2.25, "lower_mark_eV": -5.9, "upper_mark_eV": -0.4}, "Pd 4d": {"electrons_per_atom": 9.3, "centre_eV": -3.28, "lower_mark_eV": -4.0, "upper_mark_eV": -2.3}, "Pb 6s": {"electrons_per_atom": 1.5, "centre_eV": -9.0, "lower_mark_eV": -10.1, "upper_mark_eV": -5.1}, "Pb 6p": {"electrons_per_atom": 2.7, "centre_eV": -2.47, "lower_mark_eV": -4.6, "upper_mark_eV": -0.6}}, "states_at_the_fermi_level_per_eV_per_atom": 0.37, "mean_states_per_eV_per_atom_in_ranges_from_the_fermi_level": {"−1.5 to 0 eV": 0.55, "−0.3 to 0 eV": 0.38, "0 to 0.3 eV": 0.34, "0 to 1.5 eV": 0.59}, "shares_at_the_fermi_level_percent": {"Pr 5d": 45, "Pb 6p": 25, "Pd 4d": 12, "Pb 6s": 3, "the rest": 16}, "states_at_the_fermi_level_per_eV_per_atom_of_its_element": {"Pr 5d": 0.5, "Pd 4d": 0.13, "Pb 6s": 0.031, "Pb 6p": 0.28}}, "ground_state": {"method": "r²SCAN", "program": "our DFT code", "energy_above_hull_meV_per_atom": 0, "magnetic_order_without_4f_moments": "none"}, "notes_on_the_results": {"notes": ["Within 1.5 eV of the Fermi level the density of states, per eV and atom and averaged over about 0.1 eV, is highest (0.84) at −0.75 eV. It stays above half of that from −1.93 to −0.28 eV, which reaches beyond those 1.5 eV. Within 1.5 eV of the Fermi level it is lowest (0.34) at +0.20 eV.", "The remaining notes are on the crystal's structure and ground state.", "Learned potentials relaxed some other structures of this formula and put them higher, and DFT didn't calculate them, so one may still be lower."]}, "run_times": {"this_property": ["Our DFT code, r²SCAN single point with density of states (9 atoms, 324 k-points, 1,600-point k-mesh for the density of states): 37 s on 16 vCPUs (AMD EPYC)."]}}